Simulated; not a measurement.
{"formula": "Sn3BrF5", "space_group": "P2_1/c", "property": "electronic permittivity and Born charges", "method": {"name": "HSE06 perturbation theory, with the ions held, on the structure from r²SCAN", "program": "dft", "known_error": "In our tests of HSE06 on 19 crystals without moments, the electronic permittivity was typically 2% from the measured one, and at worst 35% too low."}, "notes": ["The indices and the reflectance, at normal incidence, hold well below the gap and above the vibrations, and the polarisability is by Clausius and Mossotti's relation. A single permittivity is a mean over directions, and the single index and the reflectance follow from the mean electronic permittivity. The principal indices are listed lowest first, and the birefringence is their spread.", "Tensors have x along a and y in the plane of a and b, and a Born tensor is that of the atom at its site's listed position, with a row for each direction of the field. An element's sites are numbered in the structure's order.", "The structure's stability wasn't tested in HSE06.", "The values leave out spin–orbit coupling.", "The remaining notes are on the crystal's structure and ground state.", "The gap of a halide in r²SCAN is typically 25 to 35% too narrow, by our tests."], "caution": "Some of these results are doubtful; see the notes after them.", "values": {"electronic_permittivity": 3.76, "refractive_index": 1.94, "principal_refractive_indices": [1.913, 1.951, 1.954], "birefringence": 0.041, "reflectance_below_the_gap": 0.102, "electronic_polarisability_Å3_per_formula_unit": 20.1, "electronic_permittivity_tensor": [[3.67, 0, -0.04], [0, 3.82, 0], [-0.04, 0, 3.79]], "born_charges_e": [{"site": "Sn1", "mean": 3.35, "tensor": [[3.04, 0.22, 0.01], [0.28, 3.15, -0.37], [0.09, -0.25, 3.85]]}, {"site": "Sn2", "mean": 3.26, "tensor": [[2.83, 0.14, 0.03], [-0.08, 3.87, 0.19], [0.22, 0.31, 3.08]]}, {"site": "Sn3", "mean": 3.31, "tensor": [[3.25, -0.27, -0.02], [-0.11, 3.43, -0.54], [-0.09, -0.5, 3.27]]}, {"site": "Br", "mean": -1.72, "tensor": [[-1.76, -0.03, 0.1], [0.02, -1.73, -0.27], [0.15, -0.26, -1.68]]}, {"site": "F1", "mean": -1.62, "tensor": [[-1.11, -0.21, -0.23], [-0.2, -0.7, -0.38], [-0.71, -0.33, -3.04]]}, {"site": "F2", "mean": -1.64, "tensor": [[-2.14, 0.52, 0.22], [0.42, -1.45, -0.48], [0.23, -0.46, -1.34]]}, {"site": "F3", "mean": -1.62, "tensor": [[-1.37, -0.36, 0.27], [-0.36, -0.99, 0.5], [0.53, 0.53, -2.51]]}, {"site": "F4", "mean": -1.65, "tensor": [[-1.23, 0.86, -0.16], [0.95, -3.07, 0.24], [-0.18, 0.35, -0.64]]}, {"site": "F5", "mean": -1.67, "tensor": [[-1.51, -0.74, -0.24], [-0.76, -2.5, -0.53], [-0.23, -0.45, -0.99]]}]}, "structure": {"cell": {"a": 4.399, "b": 12.552, "c": 13.483, "beta": 109.01}, "sites": [["Sn", "4e", 0.0079, 0.1242, 0.1568], ["Sn", "4e", 0.4491, 0.1624, 0.8717], ["Sn", "4e", 0.5014, 0.6048, 0.8982], ["Br", "4e", 0.1424, 0.6167, 0.1238], ["F", "4e", 0.1021, 0.6219, 0.5123], ["F", "4e", 0.13, 0.163, 0.6551], ["F", "4e", 0.2838, 0.6082, 0.7273], ["F", "4e", 0.3671, 0.5053, 0.3783], ["F", "4e", 0.4181, 0.7211, 0.393]], "relaxed_in": "r²SCAN", "starting_structure": "a measured one from the Crystallography Open Database"}, "ground_state": {"method": "r²SCAN", "program": "dft", "energy_above_hull_meV_per_atom": 9, "magnetic_order": "none"}, "notes_on_the_results": {"notes": ["Those differ slightly, which adds to the error of any difference between the runs, and can by itself fail a check.", "The field's k-mesh was a little too coarse. So HSE06's response is corrected by two thirds of the change that r²SCAN shows from that mesh to a converged one, since HSE06's electronic permittivity changed by about that share in our tests. Uncorrected, the mean electronic permittivity is 3.70."]}, "run_times": {"this_property": ["HSE06 single point (36 atoms, 4 k-points): 46 s on 16 vCPUs (Intel Xeon).", "HSE06 DFPT permittivity and Born charges with their ground state (36 atoms, 4 k-points): 21 min on 16 vCPUs (Intel Xeon).", "r²SCAN DFPT permittivity and Born charges with their ground state (36 atoms, 4 k-points): 76 s on 16 vCPUs (AMD EPYC).", "r²SCAN DFPT permittivity and Born charges with their ground state (36 atoms, 12 k-points, further k-points of its own for the field's response): 90 s on 16 vCPUs (Intel Xeon).", "Together these used 6.7 vCPU-hours."]}}